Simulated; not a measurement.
{"formula": "Nb2P4O15", "space_group": "P2_1", "property": "point defect", "of": {"defect": "F on O's site", "site": ["O", "2a", 0.1606, 0.2149, 0.3159]}, "method": {"name": "DD-RSH-CAM supercell at one k-point, with the atoms held where r²SCAN left them after a search in PBEsol, and corrected for its size", "program": "VASP 6.6.1, with our DFT code for the band gap and the permittivities, and pydefect 0.10.1 for the correction", "known_error": "Seventeen donors' levels were 0.19 eV from measured ones on average, but the six deeper than 0.1 eV were 0.4 off and the worst 1.7."}, "notes": ["VASP then ran DD-RSH-CAM on three of the defect's structures and on the perfect cell, with the atoms held. Those are the states that were stable in r²SCAN or might become so, and the hybrid hasn't tested any other charge. The valence-band top is the perfect cell's highest level, moved by r²SCAN's step from its k-point to the true top, and the gap of 7.9 eV is DD-RSH-CAM's by our DFT code. DD-RSH-CAM's share of exact exchange falls from 100% at short range to 35% at long range, which is the inverse of the crystal's electronic permittivity, and is half way between at 0.4 Å. Where a band edge is made of d levels whose shell isn't full, DD-RSH-CAM's gap can be far too wide: by 1 to 3 eV in the monoxides from MnO to NiO (Liu et al., 2020, J. Phys.: Condens. Matter 32, 015502). In our tests it is 0.7 eV too wide in TiO₂, whose shell is empty, and in LiCoO₂, whose cobalt has no moment, it is 6.5 eV where HSE06 gives 4.2.", "The remaining notes are on the crystal's structure and ground state.", "In a wide-gap oxide of Ti, V, Nb, Ta, Mo or W, the gap in r²SCAN is typically 0 to 15% below the measured edge of absorption, by our tests."], "caution": "Some of these results are doubtful; see the notes after them.", "structure": {"cell": {"a": 8.435, "b": 6.649, "c": 10.951, "beta": 105.79}, "sites": [["Nb", "2a", 0.1961, 0, 0.4017], ["Nb", "2a", 0.2158, 0.9766, 0.8975], ["P", "2a", 0.1732, 0.6731, 0.1432], ["P", "2a", 0.1901, 0.2971, 0.6577], ["P", "2a", 0.413, 0.6149, 0.6113], ["P", "2a", 0.4163, 0.3512, 0.1456], ["O", "2a", 0.0153, 0.5566, 0.094], ["O", "2a", 0.0355, 0.4152, 0.5983], ["O", "2a", 0.1606, 0.2149, 0.3159], ["O", "2a", 0.1707, 0.809, 0.7769], ["O", "2a", 0.1735, 0.809, 0.2534], ["O", "2a", 0.1993, 0.2271, 0.7909], ["O", "2a", 0.2193, 0.1273, 0.5739], ["O", "2a", 0.2218, 0.7826, 0.0376], ["O", "2a", 0.2815, 0.7108, 0.5113], ["O", "2a", 0.3089, 0.1986, 0.0661], ["O", "2a", 0.319, 0.5193, 0.1975], ["O", "2a", 0.3451, 0.4425, 0.6823], ["O", "2a", 0.4463, 0.0215, 0.4294], ["O", "2a", 0.464, 0.957, 0.9143], ["O", "2a", 0.4818, 0.7692, 0.7213]], "relaxed_in": "r²SCAN", "starting_structure": "a calculated one from the Materials Project"}, "values": {"stable_charges": null, "transition_levels": null}, "ground_state": {"method": "r²SCAN", "program": "our DFT code", "energy_above_hull_meV_per_atom": 15, "magnetic_order": "none"}, "notes_on_the_results": {"notes": ["Charges from +1 to −1 were calculated, in a supercell of 84 atoms whose images lie 10.7 Å apart. There, at one mean-value k-point, away from Γ, VASP relaxed twelve defect structures with PBEsol, and then, with r²SCAN, the best at each charge that the defect held. A relaxation stops, often at its first step in the second functional, once it is predicted to gain under 4 meV more in the first or 8 meV in the second, and that gain is counted. One that runs out of steps may have up to 50 meV left. The size correction (after Kumagai and Oba) uses a static permittivity of 6.6 to 8.3 by axis. Of three sites it is on the one that is lowest at a charge of +1, by 1.54 and 2.67 eV in PBEsol. Its other charges were started only there, and on another site its levels may differ. Of the 30 sites that O has, only three were calculated.", "Its levels in DD-RSH-CAM aren't settled, since not every run finished soundly.", "Counting from the valence-band top, the study from r²SCAN's energies, in HSE06's gap of 5.3 eV, has (+1/0) at 3.88 eV. That puts (+1/0) 1.46 eV below HSE06's conduction-band bottom.", "These further numbers aren't settled. By DD-RSH-CAM's own states, at +1 and 0, (+1/0) lies 3.17 eV below the conduction-band bottom.", "The remaining notes are on the crystal's structure and ground state.", "The crystal's relaxation began in space group P1 with 42 atoms in the primitive cell, and ended within 0.03 Å of the higher symmetry of space group P2_1."]}, "run_times": {"this_property": ["Our DFT code, r²SCAN DFPT permittivity and Born charges with their ground state (42 atoms, 18 k-points, further k-points of its own for the field's response): 54 s on 16 vCPUs (AMD EPYC).", "Our DFT code, RPA@r²SCAN dielectric matrix at one q-point with its ground state (42 atoms, 2 k-points, 2,465 empty bands, 100 eV screening cutoff): 2.1 min on 16 vCPUs (Intel Xeon).", "Our DFT code, DD-RSH-CAM single point (42 atoms, 12 k-points): 6.5 min on 16 vCPUs (Intel Xeon).", "Our DFT code, DD-RSH-CAM's screened stand-in single point with band energies (42 atoms, 12 k-points, bands at 1 k-point): 6.6 min on 16 vCPUs (Intel Xeon).", "Our DFT code, r²SCAN single point, 2 runs (42 atoms): 22 s (18 k-points) and 73 s (72 k-points) on 16 vCPUs (Intel Xeon).", "Our DFT code, HSE06 single point with band energies (42 atoms, 12 k-points, bands at 1 k-point): 7.6 min on 16 vCPUs (Intel Xeon).", "Our DFT code, r²SCAN single point with band energies (42 atoms, 45 k-points, bands at 4 k-points): 46 s on 16 vCPUs (Intel Xeon).", "Our DFT code, r²SCAN DFPT Γ-point phonons, permittivity and Born charges with their ground state (42 atoms, 18 k-points, further k-points of its own for the field's response): 4.5 min on 16 vCPUs (AMD EPYC).", "pydefect, finite-size charge corrections, 13 runs: 2 to 3 s each on 4 vCPUs, summing to 29 s.", "Its runs, timed or not, include those on the perfect crystal, and the semilocal search for the defect's structures."]}}